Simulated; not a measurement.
{"formula": "AgRuCl6", "space_group": "R-3", "property": "Mössbauer parameters", "of": {"nucleus": "99Ru"}, "method": {"name": "r²SCAN", "program": "dft", "known_error": "In our tests its isomer shifts missed 11 measured ones by 0.06 mm/s on average, of a range of 1.9."}, "notes": ["The parameters are for atoms at rest. Velocities are for the γ ray of 89.4 keV. The coupling is eQVzz, for the excited level's tabulated quadrupole moment Q of +231 mb (Stone, IAEA, INDC(NDS)-0833, 2021).", "The hyperfine field rests on the calculated magnetic order, leaves out its orbital and dipolar parts, which can be as large, and isn't given as a value. In our tests on two oxides, with parallel spins, it was 0.9 and 2.9 times the measured one.", "The isomer shift is against Ru metal, from the density at the nucleus by a straight line that is fitted to the measured shifts of 11 sites. Four of those are complex ions, which we calculated in salts of our own choice. We haven't compared this nucleus's calculated couplings with measured ones.", "The gradients are those of the magnetic state, whose order, uneven filling of the orbitals or slight distortion can give a site a gradient or an asymmetry that the structure's symmetry forbids.", "The gradient at Ru depends on how its open d shell is filled, which spin–orbit coupling, left out here, can change. In our tests on four salts of Fe with nearly degenerate d orbitals, the splittings were mostly 1.6 to 3 times too large.", "The remaining notes are on the crystal's structure and ground state.", "r²SCAN can choose the wrong magnetic order, or give one to a crystal that really has none."], "caution": "The crystal's structure or ground state is in some doubt; see the notes after the results.", "structure": {"cell": {"a": 6.161, "c": 17.027}, "sites": [["Ag", "3a", 0, 0, 0], ["Ru", "3b", 0, 0, 0.5], ["Cl", "18f", 0.0156, 0.3154, 0.422]], "relaxed_in": "r²SCAN", "starting_structure": "a calculated one from the Open Quantum Materials Database"}, "values": {"sites": {"Ru": {"isomer_shift_mm_per_s": -0.25, "quadrupole_coupling_mm_per_s": 0.11, "Vzz_1e21_V_per_m2": 1.41, "asymmetry": 0.04, "Vzz_axis": "along c", "contact_hyperfine_field_T": null}}}, "ground_state": {"method": "r²SCAN", "program": "dft", "energy_above_hull_meV_per_atom": 0, "magnetic_order": "antiferromagnetic"}, "notes_on_the_results": {"notes": ["At Ru the calculation gives a contact hyperfine field of size 39.0 T.", "By Löwdin's projections, Ru's d orbitals hold 6.45 electrons, and dxy + dx²−y² − (dxz + dyz)/2 − dz² is +0.05, with z along the axis of Vzz. These counts move charge from anions to cations, so they compare only between sites with like neighbours, and to about 0.03 electron. A positive imbalance makes Vzz more positive, but uneven p orbitals, which aren't counted, often outweigh it.", "The remaining notes are on the crystal's structure and ground state.", "Without a U, the gap in r²SCAN of a compound with moments on an open d shell can be several times too narrow.", "The ground state leaves out spin–orbit coupling, which is strong on Ru, and can change or remove the moments, and with them the order and any gap."]}, "run_times": {"this_property": ["r²SCAN single point with electric field gradients (16 atoms, 108 k-points, spin-polarised): 34 s on 16 vCPUs (Intel Xeon).", "r²SCAN single point (16 atoms, 108 k-points, spin-polarised): 41 s on 16 vCPUs (Intel Xeon).", "Together these used 20 vCPU-minutes."]}}